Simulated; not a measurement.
{"formula": "Cs2RbNp2O7", "space_group": "P2_1", "property": "relaxed structure and formation energy", "method": {"name": "r²SCAN", "program": "dft", "known_error": "On compounds of Pa to Cm in our tests, with or without rVV10, it missed over 50 measured formation enthalpies by 0.07 to 0.08 eV per atom and 147 volumes by 2.2% on average."}, "notes": ["A learned potential took the relaxation's first steps, and DFT finished it. No distortion of lower symmetry was looked for, except any that an order of spins or orbitals brings, so the crystal may be unstable against one.", "In our tests the cohesive energies of Th to Cm missed by up to 1 eV per atom.", "A label such as Cs1 counts that element's sites, in the structure's order.", "The formation energy is relative to bcc Cs, bcc Rb, α-Np and O₂ molecules.", "A partly filled 5f shell has several states in r²SCAN, and a calculation can end in one that is up to 0.1 eV per atom above the lowest, with another gap and another ranking of the magnetic orders. An order of the 5f electrons can distort a crystal far more here than it really does: in our tests it strained a cubic one by 3.5%.", "The moments on neptunium are the spins alone, without the orbital moment, which opposes the spin and is usually as large or larger. The real moments on neptunium, and their order, may be quite different, or they may vanish.", "Neptunium has no stable isotope, so this crystal is radioactive.", "r²SCAN can choose the wrong magnetic order, or give one to a crystal that really has none."], "values": {"formation_energy_eV_per_atom": -2.796, "cohesive_energy_eV_per_atom": 5.36, "band_gap_eV": 1.06, "gap_is_direct": false, "least_direct_gap_eV": 1.21, "density_g_per_cm3": 6.92, "volume_Å3_per_atom": 18.74, "magnetic_order": "antiferromagnetic", "kind_of_order_is_decided_in_this_method": true, "net_moment_μB_per_formula_unit": 0.0, "dimensions_of_bonding": 3, "is_polar": false, "nearest_neighbours_Å": {"Np–O": 1.9, "Rb–O": 3.04, "Cs–O": 3.1}, "neighbours": {"Cs1 and Cs2": "9 O at 3.10 to 3.31 Å", "Rb": "12 O at 3.04 to 3.10 Å [RbO₁₂ cuboctahedron]", "Np1": "6 O at 1.97 to 2.31 Å [NpO₆ octahedron, uneven bonds]", "Np2": "6 O (2 at 1.90 to 1.99 and 4 at 2.28 to 2.29 Å, the nearest two 180° apart) [NpO₆ octahedron, uneven bonds]", "O1 and O7": "1 Np at 1.90 to 1.97 Å and 5 Cs at 3.10 to 3.31 Å", "O2, O3, O5 and O6": "2 Np at 2.07 to 2.29 Å (179° apart), 2 Rb at 3.04 to 3.06 Å and 2 Cs at 3.22 to 3.25 Å", "O4": "2 Np at 1.99 and 2.31 Å (179° apart) and 4 Rb at 3.07 to 3.10 Å"}, "shortest_distances_of_other_pairs_Å": {"Rb–Np": 3.74, "Cs–Np": 3.86}}, "structure": {"cell": {"a": 6.158, "b": 6.162, "c": 12.239, "beta": 104.46}, "sites": [["Cs", "2a", 0.0584, 0, 0.1178], ["Cs", "2a", 0.4407, 0.0002, 0.8806], ["Rb", "2a", 0.2499, 0.0016, 0.4999], ["Np", "2a", 0.1578, 0.5011, 0.3166], ["Np", "2a", 0.3402, 0.5011, 0.6796], ["O", "2a", 0.0744, 0.4993, 0.1503], ["O", "2a", 0.0779, 0.2378, 0.6801], ["O", "2a", 0.0786, 0.763, 0.6792], ["O", "2a", 0.2549, 0.5035, 0.5116], ["O", "2a", 0.397, 0.2641, 0.3205], ["O", "2a", 0.3979, 0.739, 0.3197], ["O", "2a", 0.4221, 0.4985, 0.8403]], "relaxed_in": "r²SCAN", "before_relaxation": {"source": "a calculated one from the Alexandria database", "space_group": "I4/mmm", "cell": {"a": 4.353, "c": 24.119}, "sites": [["Cs", "4e", 0, 0, 0.1893], ["Rb", "2a", 0, 0, 0], ["Np", "4e", 0, 0, 0.4109], ["O", "2b", 0, 0, 0.5], ["O", "4e", 0, 0, 0.3298], ["O", "8g", 0, 0.5, 0.0888]]}}, "notes_on_the_results": {"notes": ["The crystal's structure is within 0.1 Å of space group Cmcm.", "The crystal's relaxation began in space group I4/mmm with 12 atoms in the primitive cell, and didn't keep that symmetry.", "Through its 6 O, each Np shares corners with 5 Np (Np–O–Np 179°). That count leaves out Cs and Rb.", "No energy above the hull was calculated in this method.", "The band gap is indirect, from the zone-boundary point k = (0.5, 0.5, 0) to Γ. The least direct gap lies at the zone-boundary point k = (0.5, 0.5, 0). r²SCAN puts the filled 5f levels of neptunium too high and the empty ones too low, so the real gap may be much wider than r²SCAN's, as it was by 1.5 to 2 eV in our tests of three dioxides. Here k is in the reciprocal axes of the conventional cell.", "The f electrons can settle in several states here, and a plain start needn't reach the lowest. So after a first relaxation and search of the magnetic orders, the DFT code searched for it, on coarse settings and with no symmetry imposed. The r²SCAN structure and order were then found again, starting from that search's orbitals, which may have less symmetry than the structure that is given. A lower state may still exist, as in a larger cell. Each search of the orbitals was also tried with a negligible U, of 10⁻⁶ eV, which can change where it ends. The crystal isn't compared with competing phases, since their orbitals weren't searched in that way. The ground state wasn't run with spin–orbit coupling, since such a run can't be started from chosen orbitals here."]}, "run_times": {"relaxation_and_ground_state": ["The learned potential PET-OMat, first guess at the structure, which DFT may not use (12 atoms): 8 s on 4 vCPUs (AMD EPYC).", "r²SCAN single point, 37 runs: from 24 s (12 atoms, 128 k-points, light settings) to 14 min (24 atoms, 24 k-points, spin-polarised) on 4 vCPUs (Intel Xeon), summing to 2.8 h.", "r²SCAN single point, 22 runs (spin-polarised): from 22 s to 4.8 min (both of those: 24 atoms, 64 k-points, light settings) on 16 vCPUs, summing to 33 min.", "r²SCAN relaxation, 13 runs (spin-polarised): from 91 s (24 atoms, 100 k-points, 2 steps) to 64 min (24 atoms, 50 k-points, 16 steps) on 16 vCPUs (Intel Xeon), summing to 2.3 h.", "r²SCAN relaxation (24 atoms, 24 k-points, spin-polarised, 14 steps): 38 min on 4 vCPUs (Intel Xeon).", "r²SCAN search for the lowest filling of the orbitals, 6 runs (24 atoms, 9 k-points, spin-polarised, light settings): 1.7 to 7.2 min each on 4 vCPUs (Intel Xeon), summing to 22 min.", "r²SCAN single point with band energies, 2 runs (24 atoms, 96 k-points, spin-polarised): 8.5 min (bands at 108 k-points) and 12 min (bands at 47 k-points) on 16 vCPUs (Intel Xeon).", "Together these used 67 vCPU-hours."]}}